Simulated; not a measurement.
{"formula": "Y2ScZrO", "space_group": "P4/mmm", "property": "relaxed structure and formation energy", "method": {"name": "r²SCAN", "program": "dft", "known_error": "On compounds other than oxides and halides in our tests, it missed measured formation enthalpies by 0.06 eV per atom and volumes by 1.6% on average. Its competing phases and elements may have used any of our builds. Put on one zero, their energies agreed within 0.13 meV per atom in nine of ten, but about one magnetic run in fifty ended in another state."}, "notes": ["A learned potential took the relaxation's first steps, and DFT finished it. No distortion of lower symmetry was looked for, except any that an order of spins or orbitals brings, so the crystal may be unstable against one.", "The hull is built from a list of measured and predicted phases of these elements, in the same method. Most of those were relaxed by a learned potential and then loosely by DFT, which in a few left the potential's cell as it was.", "In our tests the cohesive energies of 22 transition metals missed by 0.4 eV per atom on average, and a compound carries its elements' errors in proportion.", "The states at the Fermi level are averaged over about 0.1 eV.", "Our list of phases has no other structure of this formula, so none was compared."], "caution": "Some of these results are doubtful; see the notes after them.", "values": {"formation_energy_eV_per_atom": -1.153, "energy_above_hull_meV_per_atom": 143, "cohesive_energy_eV_per_atom": 5.31, "band_gap_eV": 0.0, "states_at_fermi_level_per_eV_per_atom": 0.68, "unenhanced_sommerfeld_coefficient_mJ_per_K2_per_mol_of_atoms": 1.6, "density_g_per_cm3": 5.08, "volume_Å3_per_atom": 21.59, "magnetic_order": "antiferromagnetic", "kind_of_order_is_decided_in_this_method": false, "net_moment_μB_per_formula_unit": 0.0, "dimensions_of_bonding": 3, "is_polar": false, "nearest_neighbours_Å": {"Zr–O": 2.23, "Y–O": 2.46, "Y–Sc": 3.32}, "neighbours": {"Y": "2 O at 2.46 Å (180° apart), 4 Sc at 3.32 Å, 4 Zr at 3.32 Å and 4 Y at 3.48 Å", "Sc": "8 Y at 3.32 Å and 4 Zr at 3.48 Å [cuboctahedron]", "Zr": "2 O at 2.23 Å (180° apart), 8 Y at 3.32 Å and 4 Sc at 3.48 Å", "O": "2 Zr at 2.23 Å (180° apart) and 4 Y at 2.46 Å [OZr₂Y₄ octahedron]"}, "lowest_mixture_of_other_formulas": [{"formula": "Y3ScO6", "space_group": "R-3", "share_of_atoms": 0.333, "formation_energy_eV_per_atom": -3.873, "structure_is_by_analogy": true}, {"formula": "Y", "share_of_atoms": 0.3}, {"formula": "ScZr8", "space_group": "P6/mmm", "share_of_atoms": 0.225, "formation_energy_eV_per_atom": -0.02, "structure_is_by_analogy": true}, {"formula": "Sc", "share_of_atoms": 0.142}], "energy_above_that_mixture_meV_per_atom": 143}, "structure": {"cell": {"a": 4.917, "c": 4.466}, "sites": [["Y", "2e", 0, 0.5, 0.5], ["Sc", "1a", 0, 0, 0], ["Zr", "1c", 0.5, 0.5, 0], ["O", "1d", 0.5, 0.5, 0.5]], "relaxed_in": "r²SCAN", "before_relaxation": {"source": "a calculated one from the Alexandria database", "space_group": "P4/mmm", "cell": {"a": 4.896, "c": 4.529}, "sites": [["Y", "2e", 0, 0.5, 0.5], ["Sc", "1a", 0, 0, 0], ["Zr", "1c", 0.5, 0.5, 0], ["O", "1d", 0.5, 0.5, 0.5]]}}, "notes_on_the_results": {"notes": ["The formation energy is relative to hcp Y (ferromagnetic in r²SCAN, unlike the real metal; the moments lower that metal by about 40 meV per Y atom), hcp Sc (ferromagnetic in r²SCAN, unlike the real metal; the moments lower that metal by about 40 meV per Sc atom), ω-Zr (lower in r²SCAN than its usual form) and O₂ molecules.", "The magnetic order is undecided, since the lowest states are too close to rank with confidence. Only some starts reach its moments, and DFT often gives such a metal moments that the real one lacks, so this one's may not be real."]}, "run_times": {"relaxation_and_ground_state": ["The learned potential PET-MAD, first guess at the structure, which DFT may not use (5 atoms): 10 s on 4 vCPUs (AMD EPYC).", "r²SCAN single point, 12 runs: from 5 s (5 atoms, 288 k-points, light settings) to 37 s (10 atoms, 144 k-points, spin-polarised, light settings) on 4 vCPUs (Intel Xeon), summing to 3.1 min.", "r²SCAN single point (10 atoms, 400 k-points, spin-polarised): 17 s on 16 vCPUs (Intel Xeon).", "r²SCAN relaxation, 3 runs (5 atoms, 5 steps): from 18 s (360 k-points, spin-polarised) to 35 s (800 k-points) on 4 vCPUs (Intel Xeon), summing to 74 s.", "r²SCAN relaxation (10 atoms, 400 k-points, spin-polarised, 5 steps): 46 s on 16 vCPUs (Intel Xeon).", "r²SCAN single point with band energies (10 atoms, 400 k-points, bands at 128 k-points, spin-polarised): 39 s on 16 vCPUs (Intel Xeon).", "Together these used 45 vCPU-minutes."]}}